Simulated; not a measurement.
{"material": "amorphous Al₅₆Si₃₄Ge₁₀ oxide", "family": "silicate glasses and oxynitrides", "design": {"base": "Al", "second": "Ge", "second_percent": 10, "third": "Si", "third_percent": 34, "fourth": null, "fourth_percent": 0, "nitrogen": 0}, "nominal_atomic_percent": {"Al": 20.59, "Ge": 3.68, "O": 63.24, "Si": 12.5}, "method": "One cell of this glass, which learned potentials quenched from the melt and DFT then relaxed. One cell's values scatter about the glass's. Springs kept the hot anions from pairing. So fast a quench leaves more disorder than a real glass has, and the composition may really crystallise or unmix. VASP then calculated the cells in r²SCAN+rVV10 at one k-point, without spin. A cell counts as relaxed if no force is over 0.15 eV/Å. A learned potential proposes how the ions follow a strain or a field, and directions in which it slides are pinned. That can leave one cell's modulus a fifth too high. The moduli are Voigt's averages, an upper bound. Neighbours are counted within 1.32 times the cation's usual distance to its three nearest anions, and their means are over the cations. The mean bond length averages each kind of bond's median. The formation energy is from the elements' crystals and molecules, whose runs had their own cutoff and k-meshes, with no correction. The electrons' responses are plain r²SCAN's. The spectrum is of independent electrons on a finer mesh, with the empty bands raised by HSE06's shift. Tauc's line is fitted where α is 30,000 to 200,000 per cm, and no gap is given where it ends well below the cells' lowest transitions. The index is at 633 nm, from ε∞ in a finite field, with that spectrum's dispersion.", "check_against_measurements": {"summary": "Against measurements on dense films and bulk glasses of oxides and oxynitrides, this method's mean error, and its root-mean-square error in a change, were: density 1% low and 5% (45 cases); Young's modulus 18% low and 21% (29 cases); index 1% high and 3% (34 cases); dielectric constant κ 3% low and 37% (76 cases); Tauc gap 13% low and 23% (31 cases, and 1 with no value). Over amorphous materials of all sorts, they were 1% high and 2% for 50 bond lengths, and 1% high and 13% for 53 coordination numbers. No formation energy or thermal conductivity was compared.", "properties": {"density": {"bar": "met", "least_change_taken_as_resolved": "12%"}, "Young's modulus": {"bar": "missed, with an error in a change of 21% (23% among films), against a bar of 11% and 64% for predicting no change", "least_change_taken_as_resolved": "26%"}, "refractive index": {"bar": "missed, with an error in a change of 4.1% among films, against a bar of 3.5% and 19% for predicting no change", "least_change_taken_as_resolved": "7%"}, "dielectric constant κ": {"bar": "missed, with an error in a change of 37% (45% among films), against a bar of 15% and 90% for predicting no change", "least_change_taken_as_resolved": "45%"}, "Tauc gap": {"bar": "missed, with an error in a change of 23%, against a bar of 9% and 39% for predicting no change", "least_change_taken_as_resolved": "26%"}, "mean bond length": {"bar": "missed, with an error in a change of 2.7% among films, against a bar of 2% and 22% for predicting no change", "least_change_taken_as_resolved": "4%"}, "mean coordination number": {"bar": "missed, with an error in a change of 13% (15% among films), against a bar of 10% and 69% for predicting no change", "least_change_taken_as_resolved": "17%"}}}, "atoms_in_the_cell": {"Al": 20, "Ge": 4, "O": 62, "Si": 12}, "density_g_per_cm3": 3.246, "youngs_modulus_gpa": 129.268, "mean_coordination": 4.528, "mean_bond_length_angstrom": 1.769, "formation_energy_ev_per_atom": -2.921, "static_dielectric_constant": 7.754, "refractive_index": 1.661, "tauc_gap_ev": 4.979, "bulk_modulus_gpa": 92.356, "shear_modulus_gpa": 51.025, "electronic_dielectric_constant": 2.72, "hse06_gap_between_levels_at_gamma_ev": 4.991, "failures": [], "structure_from_the_learned_potential": {"cubic_cell_side_angstrom": 10.36, "positions_angstrom": {"Al": [[10.167, 10.142, 5.283], [2.0, 5.762, 2.596], [6.268, 1.94, 2.063], [8.934, 2.483, 4.236], [0.521, 5.507, 7.811], [9.748, 2.74, 8.826], [9.827, 5.135, 0.676], [5.92, 8.932, 7.151], [1.631, 2.245, 4.915], [9.56, 1.736, 0.918], [3.222, 6.42, 7.889], [4.25, 10.035, 1.116], [1.262, 7.215, 0.057], [7.268, 8.38, 4.544], [1.408, 7.404, 5.321], [1.633, 1.014, 9.823], [4.484, 2.013, 4.733], [8.544, 4.43, 6.399], [4.318, 6.87, 1.638], [10.233, 9.724, 8.62]], "Ge": [[6.802, 1.111, 9.847], [9.368, 8.375, 1.063], [3.142, 9.183, 8.573], [6.31, 5.682, 8.353]], "O": [[1.906, 3.132, 3.463], [5.667, 6.088, 0.894], [5.581, 8.662, 5.336], [3.749, 5.337, 2.758], [6.403, 7.567, 8.643], [8.105, 5.109, 1.84], [5.088, 1.734, 6.296], [7.011, 5.046, 6.924], [5.045, 8.5, 0.513], [1.728, 6.608, 6.855], [4.71, 7.732, 3.091], [7.063, 9.773, 9.55], [9.829, 2.59, 2.531], [10.122, 0.776, 9.811], [10.336, 8.371, 5.833], [0.327, 8.776, 10.303], [2.189, 4.767, 8.292], [0.242, 5.929, 9.573], [4.331, 6.268, 5.193], [7.751, 1.489, 3.289], [6.094, 3.503, 1.333], [6.966, 0.045, 6.959], [9.219, 9.956, 1.928], [5.868, 2.134, 8.832], [0.972, 9.755, 3.995], [2.938, 8.556, 4.881], [1.613, 10.071, 8.198], [1.315, 6.369, 4.005], [0.007, 1.587, 4.865], [3.471, 2.272, 8.352], [2.529, 6.889, 1.294], [4.634, 10.232, 8.072], [5.164, 1.569, 3.285], [0.968, 4.589, 1.645], [6.201, 5.015, 3.706], [6.85, 9.257, 2.97], [4.075, 8.052, 7.434], [9.607, 0.283, 7.001], [1.911, 3.095, 6.337], [4.625, 5.473, 8.355], [3.017, 10.233, 10.176], [9.563, 3.422, 0.074], [8.18, 2.402, 5.967], [3.243, 9.903, 2.511], [9.377, 8.258, 8.242], [9.826, 3.972, 7.58], [1.323, 1.882, 1.061], [7.638, 7.98, 6.286], [4.149, 3.703, 4.828], [7.786, 7.787, 0.613], [10.185, 6.862, 1.473], [8.011, 6.916, 3.876], [8.249, 1.806, 8.495], [2.525, 7.571, 9.199], [5.492, 0.861, 0.808], [8.632, 4.327, 4.461], [7.799, 1.579, 0.837], [7.285, 4.977, 9.675], [9.491, 6.099, 6.69], [8.594, 9.779, 4.55], [1.154, 2.425, 8.78], [2.902, 0.962, 4.769]], "Si": [[7.756, 5.406, 3.501], [4.792, 1.517, 7.809], [6.521, 8.346, 10.123], [1.022, 3.024, 2.17], [8.14, 1.11, 7.006], [2.538, 9.942, 3.916], [8.058, 10.258, 3.085], [2.261, 3.213, 7.865], [9.137, 7.684, 6.781], [4.406, 7.789, 4.632], [4.614, 5.015, 4.124], [6.688, 4.87, 0.845]]}}, "structure_relaxed_by_dft": {"cubic_cell_side_angstrom": 10.337, "positions_angstrom": {"Al": [[10.137, 10.12, 5.27], [2.001, 5.745, 2.592], [6.243, 1.94, 2.037], [8.915, 2.495, 4.225], [0.517, 5.487, 7.802], [9.737, 2.715, 8.821], [9.806, 5.12, 0.675], [5.91, 8.9, 7.139], [1.624, 2.246, 4.913], [9.535, 1.714, 0.933], [3.214, 6.396, 7.886], [4.24, 10.027, 1.118], [1.258, 7.199, 0.063], [7.237, 8.377, 4.527], [1.399, 7.372, 5.321], [1.628, 0.997, 9.803], [4.473, 1.987, 4.702], [8.529, 4.403, 6.389], [4.311, 6.871, 1.627], [10.206, 9.698, 8.602]], "Ge": [[6.8, 1.118, 9.81], [9.351, 8.365, 1.075], [3.144, 9.154, 8.557], [6.299, 5.669, 8.327]], "O": [[1.919, 3.118, 3.457], [5.661, 6.093, 0.881], [5.558, 8.663, 5.321], [3.746, 5.325, 2.756], [6.39, 7.551, 8.628], [8.093, 5.099, 1.836], [5.096, 1.686, 6.25], [6.998, 5.04, 6.891], [5.027, 8.488, 0.512], [1.722, 6.584, 6.85], [4.702, 7.719, 3.085], [7.084, 9.748, 9.548], [9.813, 2.583, 2.538], [10.089, 0.782, 9.781], [10.309, 8.352, 5.814], [0.331, 8.768, 10.284], [2.188, 4.755, 8.298], [0.237, 5.919, 9.554], [4.32, 6.255, 5.19], [7.712, 1.517, 3.292], [6.063, 3.511, 1.336], [6.954, 0.039, 6.957], [9.195, 9.968, 1.92], [5.858, 2.145, 8.792], [0.945, 9.744, 3.965], [2.908, 8.534, 4.871], [1.608, 10.041, 8.174], [1.31, 6.331, 4.008], [0.001, 1.591, 4.863], [3.468, 2.244, 8.293], [2.525, 6.879, 1.298], [4.646, 10.196, 8.067], [5.121, 1.537, 3.24], [0.974, 4.578, 1.642], [6.198, 5.015, 3.703], [6.816, 9.263, 2.953], [4.07, 8.022, 7.409], [9.591, 0.285, 6.986], [1.9, 3.126, 6.317], [4.614, 5.436, 8.333], [3.009, 10.209, 10.155], [9.549, 3.409, 0.086], [8.164, 2.411, 5.958], [3.221, 9.875, 2.502], [9.35, 8.234, 8.226], [9.803, 3.951, 7.576], [1.318, 1.856, 1.065], [7.607, 7.959, 6.268], [4.171, 3.679, 4.825], [7.773, 7.758, 0.633], [10.172, 6.848, 1.475], [7.999, 6.927, 3.851], [8.226, 1.802, 8.486], [2.52, 7.546, 9.184], [5.472, 0.871, 0.773], [8.628, 4.331, 4.451], [7.773, 1.59, 0.848], [7.285, 4.97, 9.65], [9.473, 6.074, 6.668], [8.561, 9.771, 4.541], [1.164, 2.412, 8.766], [2.885, 0.955, 4.772]], "Si": [[7.751, 5.409, 3.493], [4.8, 1.499, 7.769], [6.512, 8.325, 10.113], [1.031, 3.012, 2.163], [8.121, 1.11, 6.993], [2.514, 9.919, 3.904], [8.026, 10.264, 3.077], [2.263, 3.207, 7.849], [9.109, 7.658, 6.763], [4.387, 7.778, 4.627], [4.612, 5.002, 4.122], [6.677, 4.866, 0.839]]}}, "run_times": ["melt and quench on the learned potential PET-MAD-S 1.6 (with VASP's single points, to correct its pressure), 6 runs (98 to 103 atoms): 8,351 to 9,295 s each on 4 vCPUs (AMD EPYC).", "r²SCAN+rVV10 relaxation in VASP, 6 runs (98 to 103 atoms): 321 to 1,082 s each on 16 vCPUs (AMD EPYC, Intel Xeon).", "r²SCAN response to a field in VASP, 4 runs (98 atoms): 865 to 1,101 s each on 16 vCPUs (AMD EPYC, Intel Xeon).", "r²SCAN+rVV10 force constants in VASP, 4 runs (98 atoms): 638 to 1,530 s each on 16 vCPUs (AMD EPYC, Intel Xeon).", "r²SCAN+rVV10 elastic constants in VASP, 6 runs (98 to 103 atoms): 1,384 to 1,999 s each on 16 vCPUs (AMD EPYC, Intel Xeon).", "HSE06 levels in VASP, 4 runs (98 atoms): 103 to 191 s each on 16 vCPUs (AMD EPYC, Intel Xeon).", "r²SCAN optical spectrum in VASP, 4 runs (98 atoms): 522 to 730 s each on 16 vCPUs (AMD EPYC)."]}